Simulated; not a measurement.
{"formula": "K3Tb(PO4)2", "space_group": "P2_1/m", "property": "electric field gradients and quadrupole couplings", "method": {"name": "r²SCAN", "program": "our DFT code", "known_error": "In our tests on 74 crystals, 83 quadrupole couplings of various elements lay typically 10% from the measured ones, and within 25% four times in five, though small ones can be far off."}, "notes": ["The gradients are for atoms at rest. Vzz is the tensor's principal value of largest size. A coupling is the size of eQVzz/h, for the isotope's tabulated quadrupole moment Q (Stone, IAEA, INDC(NDS)-0833, 2021). A site's number counts its element's sites in the structure's order.", "Any hyperfine field from the 4f moments of Tb is left out.", "The remaining notes are on the crystal's structure and ground state.", "Tb is calculated as trivalent, with its 4f electrons held in the core, so their moment and levels are left out. Its PAW file is pslibrary's, regenerated with an added f projector that was set by agreement with VASP.", "Tb's filled 4f level can really lie above the anions' bands, and narrow the gap greatly.", "The gap in r²SCAN is usually too narrow, unless a real 4f level lies inside it."], "structure": {"cell": {"a": 7.377, "b": 5.62, "c": 9.381, "beta": 90.78}, "sites": [["K", "2e", 0.0052, 0.25, 0.1906], ["K", "2e", 0.2983, 0.25, 0.9185], ["K", "2e", 0.8649, 0.25, 0.5898], ["Tb", "2e", 0.5064, 0.25, 0.2899], ["P", "2e", 0.3133, 0.25, 0.5732], ["P", "2e", 0.73, 0.25, 0.9108], ["O", "2e", 0.2177, 0.25, 0.4252], ["O", "2e", 0.5175, 0.25, 0.5431], ["O", "2e", 0.6723, 0.25, 0.0687], ["O", "2e", 0.9359, 0.25, 0.8978], ["O", "4f", 0.2602, 0.026, 0.6587], ["O", "4f", 0.3489, 0.5262, 0.1641]], "relaxed_in": "r²SCAN", "starting_structure": "a measured one from the Crystallography Open Database"}, "values": {"sites": {"K1": {"Vzz_1e21_V_per_m2": -2.19, "asymmetry": 0.09, "Vzz_axis": "at 16° to its shortest bond (to O)", "isotope": "39K", "quadrupole_coupling_size_MHz": 3.19, "highest_NQR_line_MHz": 1.6}, "K2": {"Vzz_1e21_V_per_m2": 2.04, "asymmetry": 0.43, "Vzz_axis": "at 36° to its shortest bond (to O)", "isotope": "39K", "quadrupole_coupling_size_MHz": 2.97, "highest_NQR_line_MHz": 1.53}, "K3": {"Vzz_1e21_V_per_m2": -1.23, "asymmetry": 0.05, "Vzz_axis": "at 14° to its shortest bond (to O)", "isotope": "39K", "quadrupole_coupling_size_MHz": 1.79, "highest_NQR_line_MHz": 0.898}, "Tb": {"Vzz_1e21_V_per_m2": null}, "P1": {"Vzz_1e21_V_per_m2": -0.43, "asymmetry": 0.53}, "P2": {"Vzz_1e21_V_per_m2": -1.84, "asymmetry": 0.36}, "O1": {"Vzz_1e21_V_per_m2": 7.22, "asymmetry": 0.32, "isotope": "17O", "quadrupole_coupling_size_MHz": 4.47, "highest_NQR_line_MHz": 1.32}, "O2": {"Vzz_1e21_V_per_m2": 7.37, "asymmetry": 0.2, "isotope": "17O", "quadrupole_coupling_size_MHz": 4.56, "highest_NQR_line_MHz": 1.36}, "O3": {"Vzz_1e21_V_per_m2": 9.23, "asymmetry": 0.04, "isotope": "17O", "quadrupole_coupling_size_MHz": 5.71, "highest_NQR_line_MHz": 1.71}, "O4": {"Vzz_1e21_V_per_m2": 7.71, "asymmetry": 0.0, "isotope": "17O", "quadrupole_coupling_size_MHz": 4.77, "highest_NQR_line_MHz": 1.43}, "O5": {"Vzz_1e21_V_per_m2": 8.09, "asymmetry": 0.33, "isotope": "17O", "quadrupole_coupling_size_MHz": 5.01, "highest_NQR_line_MHz": 1.47}, "O6": {"Vzz_1e21_V_per_m2": 8.69, "asymmetry": 0.12, "isotope": "17O", "quadrupole_coupling_size_MHz": 5.38, "highest_NQR_line_MHz": 1.61}}}, "ground_state": {"method": "r²SCAN", "program": "our DFT code", "energy_above_hull_meV_per_atom": 0, "magnetic_order_without_4f_moments": "none"}, "notes_on_the_results": {"notes": ["In 10²¹ V/m², Vzz comes out as −14.4 (asymmetry 0.17) at Tb. That isn't given as a value, since the 4f electrons are frozen as a round shell, which leaves out their own gradient."]}, "run_times": {"this_property": ["Our DFT code, r²SCAN single point with electric field gradients (28 atoms, 96 k-points): 13 s on 16 vCPUs (AMD EPYC)."]}}